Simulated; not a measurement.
{"formula": "Fe2TiO5", "space_group": "Cmcm", "property": "effective masses", "method": {"name": "r²SCAN+U without spin–orbit coupling or phonons, as the bare bands' conductivity masses, averaged over each edge's carriers at 300 K", "program": "The DFT code and BoltzTraP2 26.3.1"}, "notes": ["A carrier's mass is the harmonic mean over directions.", "The distance to the next band is the least at one k-point, among the states within 0.1 eV of the edge.", "The masses are averaged over magnetic domains.", "The moments are held in their order, which a real crystal may have lost at 300 K. Another order, even of nearly the same energy, can halve or double a heavy mass.", "These masses can depend strongly on the U, and with the same U two codes differed by a quarter in one of our tests. Real carriers in such a crystal may hop as small polarons, which are left out.", "The remaining notes are on the crystal's structure and ground state.", "A real form can lie above another if it is made at high pressure or temperature. DFT can also misrank two forms, as r²SCAN puts rutile above anatase, and hcp Co above bcc.", "In our tests on oxides, the gap in r²SCAN with a U missed measured ones by 0.5 eV on average, and was about as often too wide as too narrow.", "r²SCAN+U can choose the wrong magnetic order, or give one to a crystal that really has none."], "caution": "Some of these results are doubtful; see the notes after them.", "values": {"electron_mass_mₑ": 11, "electron_masses_by_direction_mₑ": {"along a": 7.0, "along c": 15, "along b": 18}, "electron_density_of_states_mass_mₑ": 14, "effective_density_of_conduction_states_at_300_K_per_cm3": 1.3e+21, "distance_to_the_next_conduction_band_of_its_spin_eV": 0.0, "hole_mass_mₑ": 2.8, "hole_masses_by_direction_mₑ": {"along a": 2.0, "along b": 2.2, "along c": 8.2}, "hole_density_of_states_mass_mₑ": 4.3, "effective_density_of_valence_states_at_300_K_per_cm3": 2.2e+20, "distance_to_the_next_valence_band_of_its_spin_eV": 0.0}, "structure": {"cell": {"a": 3.734, "b": 9.875, "c": 9.945}, "sites": [["Fe", "8f", 0, 0.14, 0.0623], ["Ti", "4c", 0, 0.8191, 0.25], ["O", "4c", 0, 0.2527, 0.25], ["O", "8f", 0, 0.0474, 0.6188], ["O", "8f", 0, 0.3064, 0.5783]], "relaxed_in": "r²SCAN+U (U = 2.5 eV on Fe and 1.4 eV on Ti)", "starting_structure": "a calculated one from the Materials Project"}, "ground_state": {"method": "r²SCAN+U", "program": "dft", "energy_above_hull_meV_per_atom": 28, "magnetic_order": "antiferromagnetic"}, "notes_on_the_results": {"notes": ["The magnetic cell is twice as large as the crystal's primitive cell. That folds the bands, so the next band can be the same one, brought from another wavevector.", "The remaining notes are on the crystal's structure and ground state.", "Another structure of this formula, one from the Materials Project in space group Cmc2_1, lies 9 meV per atom below the crystal."], "on_the_method": {"known_error": "We have no test on magnets or on bands as narrow as its electrons', whose masses depend strongly on the functional and the U, and whose real carriers often hop as small polarons."}}, "run_times": {"this_property": ["r²SCAN+U single point with band energies, 8 runs (32 atoms, 120 k-points, spin-polarised): from 28 s (bands at 2 k-points) to 1.7 min (bands at 256 k-points) on 16 vCPUs (AMD EPYC), summing to 9.2 min.", "BoltzTraP2, band interpolation and Boltzmann transport (32 atoms, 34 bands, 543 irreducible k-points): 12 s on 4 vCPUs (AMD EPYC).", "Together these used 2.5 vCPU-hours."]}}